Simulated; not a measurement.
{"formula": "Ti2Ni9Sb", "space_group": "P4/mmm", "property": "orbital make-up of the electronic states", "method": {"name": "r²SCAN, with Löwdin's projections of the states", "program": "our DFT code", "known_error": "In our tests on 61 crystals, our DFT code and VASP agreed within 0.05 eV on a centre and 1 point on a share nine times in ten, but another choice of orbitals often changes a share by 10 to 60% of itself, and typically moves a centre by 0.1 eV, or by 0.3 for an early metal's d and 0.7 for a metal's p."}, "notes": ["Our DFT code projects the states on free atoms' orbitals, made orthogonal by Löwdin's method, and our own script averages over energy, so counts and shares are approximate.", "A shell's centre is the mean energy of the middle 80% of its filled states, over all its element's atoms, and its marks are the means around their 10% and 90% points. Its count includes its share of the bonds, so a formally empty shell has one too.", "Energies are from the Fermi level, and states are counted down to −12 eV, or −17 for Ti 3d, Sb 5s and Sb 5p. A shell may have gaps between its marks, so its centre is a mean and needn't be a level. Weight in a distant band can pull a mark far out, and the centre too.", "Densities of states are of both spins, and are converged to about 5%, except beside narrow peaks and in dips. Those at the Fermi level are averaged over about 0.1 eV, so beside a steep edge they take in its tail.", "The rest of the states lies in shells that aren't named, such as most elements' outer s, or in no orbital, as between the atoms. Most metals' empty p shells aren't projected on, so their neighbours' counts and shares take in part of that weight.", "These states are calculated without spin–orbit coupling, which would split Sb 5p."], "structure": {"cell": {"a": 3.618, "c": 10.809}, "sites": [["Ti", "2g", 0, 0, 0.3376], ["Ni", "1c", 0.5, 0.5, 0], ["Ni", "2e", 0, 0.5, 0.5], ["Ni", "2h", 0.5, 0.5, 0.3366], ["Ni", "4i", 0, 0.5, 0.1757], ["Sb", "1a", 0, 0, 0]], "relaxed_in": "r²SCAN", "starting_structure": "a calculated one from the Alexandria database"}, "values": {"filled_shells": {"Ti 3d": {"electrons_per_atom": 2.9, "centre_eV": -3.0, "lower_mark_eV": -4.8, "upper_mark_eV": -1.2}, "Ni 3d": {"electrons_per_atom": 8.9, "centre_eV": -2.29, "lower_mark_eV": -4.0, "upper_mark_eV": -0.9}, "Sb 5s": {"electrons_per_atom": 1.6, "centre_eV": -11.15, "lower_mark_eV": -12.9, "upper_mark_eV": -4.4}, "Sb 5p": {"electrons_per_atom": 3.6, "centre_eV": -5.52, "lower_mark_eV": -7.8, "upper_mark_eV": -1.9}}, "states_at_the_fermi_level_per_eV_per_atom": 0.38, "mean_states_per_eV_per_atom_in_ranges_from_the_fermi_level": {"−1.5 to 0 eV": 1.23, "−0.3 to 0 eV": 0.24, "0 to 0.3 eV": 0.57, "0 to 1.5 eV": 0.84}, "shares_at_the_fermi_level_percent": {"Ni 3d": 66, "Sb 5p": 14, "Ti 3d": 13, "the rest": 7}, "states_at_the_fermi_level_per_eV_per_atom_of_its_element": {"Ti 3d": 0.29, "Ni 3d": 0.33, "Sb 5s": 0.011, "Sb 5p": 0.62}}, "ground_state": {"method": "r²SCAN", "program": "our DFT code", "energy_above_hull_meV_per_atom": 19, "magnetic_order": "none"}, "notes_on_the_results": {"notes": ["Within 1.5 eV of the Fermi level the density of states, per eV and atom and averaged over about 0.1 eV, is highest (3.00) at the lower end of that range. Within 1.5 eV of the Fermi level it is lowest (0.22) at −0.20 eV."]}, "run_times": {"this_property": ["Our DFT code, r²SCAN single point with density of states (12 atoms, 400 k-points, 1,944-point k-mesh for the density of states): 25 s on 16 vCPUs (AMD EPYC)."]}}